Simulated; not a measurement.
{"material": "amorphous SiO₂/largely crystalline HfO₂ with an oxide layer of 50% Ba and 50% Sr", "family": "dipole layers between amorphous silica and largely crystalline hafnia", "design": {"dopant": "Ba", "codopant": "Sr", "share": 50}, "added_cations_1e14_per_cm2": {"Ba": 3.63, "Sr": 3.63}, "method": "Learned potentials made this structure. NEP89 quenched the two films, and PET-MAD relaxed them, and then, with every mass set to 25 u, melted the middle of the stack at 5000 K, held it at 3200 K for 4.5 ps, cooled it to 1400 K in 9 ps and then to 100 K, and relaxed it. r²SCAN at 500 eV (PAW, Γ point, dipole correction) then relaxed it for up to 12 steps, towards 0.12 eV/Å. Atoms tagged 0 stayed where the potentials put them, and those tagged 2 moved as one body. The undoped stacks' and crystalline oxides' values were calculated beforehand in the DFT code, with the same PAW files. A threshold shift is the vacuum step of a blank, which is the same stack with a layer of HfO₂, less this stack's.", "check_against_measurements": "This method missed its check: for six elements, differences between mean shifts were 0.32 V off, where 0.25 was allowed and predicting no change gives 0.44. That supports a large change's direction, and not its size. The other quantities are unchecked. No measured shift was compared for Ba. Measured with Sr alone, in other stacks: the most negative of five caps of unknown dose (Kirsch et al., Applied Physics Letters, 2008), whose shifts were 0.25 to 0.6 V in size (Sivasubramani et al., VLSI Symposium 2007).", "limits": "There is no silicon channel, gate metal or fixed charge, and the layer was put at the interface by hand. The potentials have no explicit long-range electrostatics. PET-MAD's energies favour large dipoles more than r²SCAN's do, so it probably exaggerates differences between layers. The slab's free faces can set its gap. The melt's height is fixed by an assumed volume for each oxide, which the added thickness mostly repeats.", "note": "This is one small glass. Its step scatters from glass to glass by 0.6 to 1.2 V, depending on the layer, so only the mean of many is a prediction. A state's shares are as the DFT code divides it among the atoms, and another division would give other shares.", "zero_of_the_shifts": "The blank only adds HfO₂ to HfO₂, which should shift nothing, yet its vacuum step lies 0.26 ± 0.05 V from that of the stack with no layer, for an unknown cause. So the zero of these shifts is unsure by about that much, and those from the blank were mostly more negative than the measured ones.", "threshold_shift_of_all_cells_V": {"mean": -1.174, "standard_error": 0.09, "cells": 127, "mean_from_the_stack_with_no_layer": -0.912}, "r2SCAN": {"vacuum_step_hafnia_less_silica_eV": -0.769, "slab_gap_eV": 4.241, "highest_filled_state_shares": {"O": 0.96, "Si": 0.01, "Hf": 0.02, "Ba": 0.0, "Sr": 0.01}, "lowest_empty_state_shares": {"O": 0.4, "Si": 0.0, "Hf": 0.6, "Ba": 0.0, "Sr": 0.0}, "threshold_shift_V": -1.616, "largest_force_left_eV_per_angstrom": 0.094, "dopants": {"Ba": {"effective_coordination_number": 6.37, "oxygen_bond_angstrom": 2.781, "share_of_its_oxygens_on_Si": 0.62, "share_of_its_oxygens_on_Hf": 0.5}, "Sr": {"effective_coordination_number": 5.05, "oxygen_bond_angstrom": 2.539, "share_of_its_oxygens_on_Si": 0.82, "share_of_its_oxygens_on_Hf": 0.18}}, "Si_O_Si_bridges": 41, "oxygens_on_one_Si": 14, "O_O_bonds": 0}, "structure_from_the_learned_potentials": {"cell_angstrom": [10.5, 10.5, 29.0], "elements": "O Si Si Si O O O Si O O O Si Si O Si O Si Si Si O Si O O Si O O O Si Si O O O O O Si O O Si O O Si O O O O Si O O Si O O O O Si O Si O O O Si Si O O Si O O O O O O O O Hf O O Hf O O O O Hf O O Hf Hf O Hf O O O Hf O Hf O O O O O Hf O Hf O O O Hf O O Hf O O Hf Hf O O Hf O O O O Hf Hf O O O O Hf O Hf O O Hf O O O Hf O O O Hf O Hf O O Hf O Ba Sr O O Ba O O Sr O Ba O Sr O Sr Ba", "tags": "1110001111100100011011100101100111000101100000110010101100000111001000012121221112122112221111122121211122121111212222112211112222121122222211211111111111111111", "positions_angstrom": [[4.085, 3.753, 9.792], [8.106, 5.056, 12.789], [6.634, 7.022, 9.02], [1.159, 3.825, 5.838], [6.919, 7.622, 5.854], [6.469, 1.469, 6.075], [10.451, 4.137, 9.757], [7.668, 4.421, 10.507], [8.643, 1.249, 13.764], [7.56, 0.461, 11.031], [1.712, 10.067, 10.267], [8.874, 3.632, 6.164], [10.361, 4.846, 8.339], [0.549, 9.887, 15.631], [3.841, 4.795, 5.642], [1.033, 4.197, 7.425], [7.846, 0.888, 6.753], [8.216, 1.243, 9.832], [3.344, 10.225, 10.029], [4.77, 3.497, 5.243], [9.588, 2.545, 13.578], [10.121, 2.786, 12.046], [2.812, 10.089, 14.177], [8.081, 8.376, 6.738], [1.217, 0.791, 8.075], [6.035, 9.032, 12.657], [1.856, 8.238, 7.256], [1.576, 9.123, 14.53], [0.49, 10.496, 9.247], [8.982, 2.022, 6.457], [10.392, 9.069, 8.708], [8.056, 6.514, 13.48], [6.04, 7.635, 10.373], [4.291, 6.923, 12.323], [2.26, 1.358, 6.972], [3.602, 4.779, 7.241], [3.718, 9.927, 8.466], [7.59, 7.026, 15.051], [2.317, 4.683, 5.05], [7.866, 2.907, 9.966], [3.445, 2.719, 10.929], [7.567, 8.204, 8.297], [1.594, 2.268, 5.824], [10.159, 4.002, 5.212], [4.715, 6.122, 5.32], [6.066, 3.047, 6.126], [8.896, 5.164, 11.369], [3.926, 9.045, 10.957], [0.318, 7.854, 7.731], [0.245, 6.421, 8.505], [9.843, 0.916, 9.875], [8.157, 9.908, 6.197], [1.848, 2.784, 10.797], [4.162, 3.597, 8.184], [8.674, 3.972, 13.829], [5.148, 8.134, 11.686], [7.372, 3.883, 5.602], [3.384, 2.216, 7.785], [7.768, 0.681, 8.338], [3.17, 9.232, 7.089], [5.41, 7.195, 6.33], [0.287, 2.67, 14.625], [7.253, 5.549, 9.431], [0.624, 3.79, 11.228], [5.585, 6.609, 7.845], [2.811, 0.039, 6.196], [3.899, 1.166, 10.518], [9.612, 7.793, 6.611], [8.996, 4.578, 7.486], [4.389, 8.449, 6.398], [5.712, 3.369, 7.698], [6.757, 4.44, 11.979], [4.221, 0.063, 23.522], [1.379, 5.409, 20.344], [5.693, 0.064, 22.137], [2.72, 1.111, 18.677], [2.928, 8.821, 23.894], [8.213, 7.063, 21.942], [0.561, 0.239, 18.241], [8.382, 10.496, 19.07], [4.538, 3.709, 20.086], [8.217, 3.564, 21.944], [1.531, 8.698, 20.195], [4.221, 3.564, 23.524], [6.805, 5.317, 22.428], [2.738, 3.4, 19.258], [5.83, 6.986, 19.798], [5.688, 7.065, 22.134], [0.122, 1.814, 23.945], [0.122, 8.815, 23.947], [2.611, 7.045, 19.764], [2.383, 6.345, 17.887], [7.904, 3.48, 19.54], [6.779, 1.961, 20.358], [4.188, 5.627, 20.224], [2.968, 0.065, 21.936], [5.369, 8.813, 23.95], [3.27, 2.097, 17.026], [9.473, 3.564, 23.525], [10.198, 7.915, 18.006], [1.555, 5.318, 22.423], [1.361, 1.664, 20.262], [9.344, 4.887, 19.087], [9.568, 2.331, 19.779], [1.558, 1.816, 22.421], [0.437, 7.067, 22.132], [2.974, 9.864, 17.764], [6.808, 1.814, 22.43], [6.048, 0.303, 17.477], [8.719, 6.221, 15.992], [10.109, 0.39, 19.96], [0.679, 3.714, 19.529], [5.693, 3.565, 22.137], [6.628, 4.975, 20.245], [1.557, 8.816, 22.42], [0.442, 0.066, 22.131], [0.12, 5.316, 23.947], [5.366, 5.315, 23.95], [7.316, 2.837, 17.779], [5.441, 2.269, 17.071], [9.471, 7.065, 23.524], [8.219, 0.058, 21.944], [4.32, 7.891, 19.027], [7.103, 7.048, 18.294], [0.923, 3.905, 17.588], [6.416, 0.16, 19.444], [2.966, 3.566, 21.94], [9.476, 0.062, 23.523], [8.179, 5.317, 23.898], [8.182, 1.816, 23.899], [1.26, 8.943, 17.304], [2.926, 5.32, 23.893], [2.934, 4.52, 15.392], [6.486, 8.849, 20.342], [6.806, 8.815, 22.427], [2.961, 7.074, 21.938], [0.44, 3.567, 22.132], [2.929, 1.817, 23.893], [4.218, 7.066, 23.522], [5.37, 1.814, 23.95], [8.909, 6.491, 17.944], [4.544, 1.434, 19.431], [8.179, 8.814, 23.9], [2.863, 4.458, 17.346], [3.968, 2.974, 12.414], [0.592, 5.452, 14.761], [4.768, 4.981, 13.805], [0.763, 8.386, 13.33], [6.093, 6.51, 15.248], [5.937, 1.216, 12.833], [5.425, 2.432, 15.173], [1.151, 5.067, 12.054], [2.626, 2.008, 14.635], [2.089, 7.978, 15.645], [4.787, 8.664, 16.117], [4.858, 4.022, 18.061], [1.995, 7.33, 11.54], [7.825, 8.618, 15.12], [8.516, 9.331, 12.813], [8.831, 0.59, 16.411]]}, "structure_after_r2SCAN": {"cell_angstrom": [10.5, 10.5, 29.0], "elements": "O Si Si Si O O O Si O O O Si Si O Si O Si Si Si O Si O O Si O O O Si Si O O O O O Si O O Si O O Si O O O O Si O O Si O O O O Si O Si O O O Si Si O O Si O O O O O O O O Hf O O Hf O O O O Hf O O Hf Hf O Hf O O O Hf O Hf O O O O O Hf O Hf O O O Hf O O Hf O O Hf Hf O O Hf O O O O Hf Hf O O O O Hf O Hf O O Hf O O O Hf O O O Hf O Hf O O Hf O Ba Sr O O Ba O O Sr O Ba O Sr O Sr Ba", "tags": "1110001111100100011011100101100111000101100000110010101100000111001000012121221112122112221111122121211122121111212222112211112222121122222211211111111111111111", "positions_angstrom": [[4.05, 3.751, 9.784], [8.028, 5.072, 12.699], [6.639, 7.019, 9.011], [1.159, 3.825, 5.838], [6.919, 7.622, 5.854], [6.469, 1.469, 6.075], [10.426, 4.114, 9.731], [7.656, 4.416, 10.439], [8.518, 1.273, 13.654], [7.522, 0.457, 10.99], [1.701, 10.059, 10.261], [8.874, 3.632, 6.164], [10.361, 4.846, 8.339], [0.411, 9.942, 15.378], [3.841, 4.795, 5.642], [1.033, 4.197, 7.425], [7.846, 0.888, 6.753], [8.207, 1.246, 9.82], [3.327, 10.208, 10.023], [4.77, 3.497, 5.243], [9.47, 2.56, 13.51], [10.05, 2.779, 11.989], [2.656, 10.121, 13.886], [8.081, 8.376, 6.738], [1.217, 0.791, 8.075], [5.972, 9.003, 12.643], [1.856, 8.238, 7.256], [1.42, 9.175, 14.28], [0.484, 10.5, 9.248], [8.982, 2.022, 6.457], [10.392, 9.069, 8.708], [7.97, 6.539, 13.354], [6.046, 7.604, 10.372], [4.232, 6.889, 12.254], [2.26, 1.358, 6.972], [3.602, 4.779, 7.241], [3.718, 9.927, 8.466], [7.487, 7.046, 14.914], [2.317, 4.683, 5.05], [7.864, 2.904, 9.906], [3.39, 2.697, 10.886], [7.567, 8.204, 8.297], [1.594, 2.268, 5.824], [10.159, 4.002, 5.212], [4.715, 6.122, 5.32], [6.066, 3.047, 6.126], [8.874, 5.155, 11.312], [3.913, 9.017, 10.917], [0.318, 7.854, 7.731], [0.245, 6.421, 8.505], [9.832, 0.905, 9.876], [8.157, 9.908, 6.197], [1.793, 2.74, 10.748], [4.162, 3.597, 8.184], [8.567, 3.987, 13.748], [5.114, 8.098, 11.66], [7.372, 3.883, 5.602], [3.384, 2.216, 7.785], [7.768, 0.681, 8.338], [3.17, 9.232, 7.089], [5.41, 7.195, 6.33], [0.156, 2.688, 14.561], [7.282, 5.55, 9.36], [0.584, 3.758, 11.196], [5.585, 6.609, 7.845], [2.811, 0.039, 6.196], [3.876, 1.158, 10.482], [9.612, 7.793, 6.611], [8.996, 4.578, 7.486], [4.389, 8.449, 6.398], [5.712, 3.369, 7.698], [6.702, 4.451, 11.862], [4.071, 0.114, 23.244], [1.236, 5.459, 20.069], [5.544, 0.115, 21.859], [2.553, 1.154, 18.424], [2.779, 8.871, 23.616], [8.064, 7.113, 21.665], [0.407, 0.276, 17.99], [8.203, 10.562, 18.851], [4.392, 3.738, 19.847], [8.067, 3.614, 21.666], [1.401, 8.742, 19.92], [4.071, 3.614, 23.247], [6.655, 5.367, 22.15], [2.586, 3.426, 19.02], [5.679, 7.022, 19.529], [5.538, 7.115, 21.857], [-0.028, 1.864, 23.667], [-0.028, 8.865, 23.669], [2.468, 7.076, 19.489], [2.213, 6.395, 17.605], [7.764, 3.52, 19.272], [6.595, 2.035, 20.086], [4.035, 5.657, 19.964], [2.818, 0.115, 21.658], [5.219, 8.863, 23.672], [3.133, 2.152, 16.79], [9.323, 3.614, 23.247], [10.044, 8.004, 17.778], [1.405, 5.368, 22.145], [1.198, 1.701, 20.002], [9.212, 4.928, 18.865], [9.412, 2.365, 19.52], [1.408, 1.866, 22.144], [0.287, 7.117, 21.854], [2.831, 9.918, 17.504], [6.658, 1.864, 22.152], [5.881, 0.332, 17.226], [8.61, 6.23, 15.846], [9.952, 0.424, 19.709], [0.526, 3.755, 19.277], [5.543, 3.615, 21.86], [6.487, 5.023, 19.973], [1.408, 8.867, 22.142], [0.292, 0.116, 21.853], [-0.03, 5.366, 23.67], [5.217, 5.366, 23.673], [7.18, 2.862, 17.524], [5.307, 2.308, 16.842], [9.321, 7.115, 23.246], [8.069, 0.108, 21.666], [4.182, 7.886, 18.695], [6.976, 7.122, 18.05], [0.782, 3.963, 17.341], [6.233, 0.208, 19.195], [2.816, 3.617, 21.663], [9.326, 0.112, 23.246], [8.03, 5.367, 23.62], [8.032, 1.867, 23.621], [1.122, 8.99, 17.058], [2.776, 5.37, 23.616], [2.815, 4.545, 15.184], [6.301, 8.893, 20.071], [6.657, 8.865, 22.15], [2.812, 7.124, 21.66], [0.291, 3.617, 21.854], [2.78, 1.867, 23.615], [4.068, 7.116, 23.245], [5.22, 1.864, 23.672], [8.785, 6.56, 17.773], [4.38, 1.462, 19.177], [8.03, 8.864, 23.623], [2.732, 4.489, 17.126], [3.893, 2.954, 12.367], [0.465, 5.466, 14.671], [4.715, 4.919, 13.706], [0.576, 8.454, 13.088], [5.996, 6.515, 15.102], [5.845, 1.155, 12.758], [5.316, 2.504, 14.96], [1.131, 5.026, 12.011], [2.466, 2.023, 14.424], [1.928, 8.017, 15.379], [4.645, 8.606, 15.945], [4.722, 4.064, 17.827], [1.956, 7.292, 11.479], [7.74, 8.63, 15.001], [8.512, 9.33, 12.713], [8.655, 0.552, 16.242]]}, "run_times": ["melt and quench of 2 cells with the learned potential PET-MAD, 64 runs (160 atoms): 2,020 to 5,320 s each on 4 vCPUs (AMD EPYC, Intel Xeon).", "r²SCAN relaxation, 127 runs (160 atoms): 115 to 1,219 s each on 16 vCPUs (AMD EPYC, Intel Xeon).", "HSE06 single point, 4 runs (160 atoms): 393 to 486 s each on 16 vCPUs (AMD EPYC)."]}